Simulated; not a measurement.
{"formula": "Ta4InC2S", "space_group": "P-6m2", "property": "optical response and colour of a metal", "method": {"name": "r²SCAN", "program": "dft", "known_error": "In our tests on 21 metals, its reflectance near 633 nm missed the measured one by 4 percentage points in the median, but by 19 to 28 in copper, TiN and AuAl₂, and in an earlier test by 38 in VN."}, "notes": ["The spectrum is that of independent particles, without local fields or spin–orbit coupling. The free electrons' damping isn't calculated, but taken as 0.1 eV. The transitions between bands are smeared by 0.1 eV, and their lifetimes, which would smooth peaks and dips, are left out.", "A reflectance is a flat surface's at normal incidence, and the colour is that of its mirror reflection in daylight. They and ε are means over polarisations. The film is free-standing and has that mean ε, and the sunlight is AM1.5G. The sphere is far smaller than the wavelength, and a value for a range is a mean over photon energy.", "The lowest plasmon is taken as the first energy at which ε₁ rises through zero with an ε₂ under 2, or under 5 if that zero is sharp. The strongest peak of energy loss can lie far higher. Over 8 eV ε₁ often grazes zero, so the plasmon can be many eV wide, and another zero could have counted. Its energy hasn't been tested against measurement."], "values": {"unscreened_plasma_energy_of_free_electrons_eV": 4.76, "least_unscreened_plasma_energy_over_polarisations_eV": 2.4, "polarisation_of_plasmon_and_onset": "across c", "lowest_plasmon_eV": 21.72, "interband_onset_eV": null, "reflectance_percent": {"450 nm": 45, "550 nm": 48, "633 nm": 57, "650 nm": 59}, "permittivity_at_633_nm": {"ε1": -5.1, "ε2": 16}, "interband_ε2": {"0.5 eV": 50, "0.75 eV": 62, "1 eV": 54, "1.25 eV": 31, "1.5 eV": 25, "2 eV": 15, "3 eV": 13, "5 eV": 11}, "plasmonic_quality_−ε1/ε2_at_633_nm": 0.32, "colour_CIELAB": {"L*": 75, "a*": 5, "b*": 5, "C*": 7}, "sunlight_absorbed_by_an_opaque_piece_percent": 40, "daylight_through_a_10_nm_film_percent": 31, "width_of_hyperbolic_range_eV": 0.0, "absorption_of_a_small_sphere_in_water_um2_per_um3": {"400 to 700 nm": 17, "700 to 1350 nm": 4.6}, "mean_interband_ε2_from_800_to_2500_nm": 45}, "structure": {"cell": {"a": 3.23, "c": 12.91}, "sites": [["Ta", "2g", 0, 0, 0.3614], ["Ta", "2h", "1/3", "2/3", 0.1847], ["In", "1a", 0, 0, 0], ["C", "2i", "2/3", "1/3", 0.2711], ["S", "1d", "1/3", "2/3", 0.5]], "relaxed_in": "r²SCAN", "starting_structure": "a calculated one from the Open Quantum Materials Database"}, "ground_state": {"method": "r²SCAN", "program": "dft", "energy_above_hull_meV_per_atom": 100, "magnetic_order": "none"}, "notes_on_the_results": {"notes": ["The free electrons' plasma energy is 4.76 eV (5.6 across c and 2.4 along c). The plasmon is given for light polarised across c, where the crystal conducts best. That polarisation's ε₁ first rises through zero at 2.23 eV, but with an ε₂ of 12 that is too damped to count as a plasmon. The lowest zero that is sharp, or has little loss, is the plasmon at 21.72 eV.", "Up to 8 eV, the mean ε₂ of the transitions between bands has a local peak of 62 at 0.8 eV. For light polarised across c, the ε₂ of the transitions between bands is already over 1 at 0.3 eV, the lowest energy that is looked at, so no onset is given. A clear window, in which it stays under 1 just above the plasmon, is looked for only where the plasmon lies under 5 eV.", "At 633 nm, depending on the polarisation, it reflects 55% across c and 61% along c, a contrast of 6 points.", "The absorption of a small sphere of it in water has no strong, clear peak between 0.5 and 5 eV, but rises to 40 μm² per μm³ by 5 eV. The sphere's plasmon needs ε₁ near −3.5 and a small ε₂.", "From 6.02 eV to 6.87 eV, ε₁ is negative for one polarisation and positive for another, and that is the widest of several such stretches. But to count as hyperbolic it has to be larger in size than ε₂ in both, and no such range is 0.05 eV wide. Within that stretch it comes nearest at 6.16 eV, where ε is −0.60 + 9.3i across c and 0.90 + 9.4i along c."]}, "run_times": {"this_property": ["r²SCAN single point with independent-particle optics (8 atoms, 784 k-points, 98 bands, k·p interpolation between the k-points): 72 s on 4 vCPUs (Intel Xeon)."]}}